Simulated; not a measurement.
{"formula": "Mg2Pd3Sn", "space_group": "R-3m", "property": "orbital make-up of the electronic states", "method": {"name": "r²SCAN, with Löwdin's projections of the states", "program": "our DFT code", "known_error": "In our tests on 61 crystals, our DFT code and VASP agreed within 0.05 eV on a centre and 1 point on a share nine times in ten, but another choice of orbitals often changes a share by 10 to 60% of itself, and typically moves a centre by 0.1 eV, or by 0.3 for an early metal's d and 0.7 for a metal's p."}, "notes": ["Our DFT code projects the states on free atoms' orbitals, made orthogonal by Löwdin's method, and our own script averages over energy, so counts and shares are approximate.", "A shell's centre is the mean energy of the middle 80% of its filled states, over all its element's atoms, and its marks are the means around their 10% and 90% points. Its count includes its share of the bonds, so a formally empty shell has one too.", "Energies are from the Fermi level, and states are counted down to −12 eV, or −17 for Sn 5s and Sn 5p. A shell may have gaps between its marks, so its centre is a mean and needn't be a level. Weight in a distant band can pull a mark far out, and the centre too.", "Densities of states are of both spins, and are converged to about 5%, except beside narrow peaks and in dips. Those at the Fermi level are averaged over about 0.1 eV, so beside a steep edge they take in its tail.", "The rest of the states lies in shells that aren't named, such as most elements' outer s, or in no orbital, as between the atoms. Most metals' empty p shells aren't projected on, so their neighbours' counts and shares take in part of that weight.", "These states are calculated without spin–orbit coupling, which would split Sn 5p."], "structure": {"cell": {"a": 5.518, "c": 12.35}, "sites": [["Mg", "6c", 0, 0, 0.3741], ["Pd", "9d", 0.5, 0, 0.5], ["Sn", "3a", 0, 0, 0]], "relaxed_in": "r²SCAN", "starting_structure": "a guess, made by putting other elements into a known structure and scaling its cell"}, "values": {"filled_shells": {"Pd 4d": {"electrons_per_atom": 9.5, "centre_eV": -3.06, "lower_mark_eV": -4.7, "upper_mark_eV": -1.6}, "Sn 5s": {"electrons_per_atom": 1.4, "centre_eV": -8.16, "lower_mark_eV": -9.6, "upper_mark_eV": -2.3}, "Sn 5p": {"electrons_per_atom": 3.2, "centre_eV": -3.58, "lower_mark_eV": -5.7, "upper_mark_eV": -0.5}}, "states_at_the_fermi_level_per_eV_per_atom": 0.2, "mean_states_per_eV_per_atom_in_ranges_from_the_fermi_level": {"−1.5 to 0 eV": 0.47, "−0.3 to 0 eV": 0.25, "0 to 0.3 eV": 0.18, "0 to 1.5 eV": 0.3}, "shares_at_the_fermi_level_percent": {"Pd 4d": 32, "Sn 5p": 29, "Sn 5s": 2, "the rest": 37}, "states_at_the_fermi_level_per_eV_per_atom_of_its_element": {"Pd 4d": 0.13, "Sn 5s": 0.019, "Sn 5p": 0.35}}, "ground_state": {"method": "r²SCAN", "program": "our DFT code", "energy_above_hull_meV_per_atom": 150, "magnetic_order": "none"}, "notes_on_the_results": {"notes": ["Within 1.5 eV of the Fermi level the density of states, per eV and atom and averaged over about 0.1 eV, is highest (0.72) at the lower end of that range. Within 1.5 eV of the Fermi level it is lowest (0.18) at +0.15 eV.", "The remaining notes are on the crystal's structure and ground state.", "The crystal lies 150 meV per atom above another structure of this formula, one from Alexandria in space group P-3m1."]}, "run_times": {"this_property": ["Our DFT code, r²SCAN single point with density of states (6 atoms, 8×8×8 k-mesh, 15×15×15 k-mesh for the density of states): 15 s on 16 vCPUs (Intel Xeon)."]}}